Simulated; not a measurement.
{"formula": "KCaUBr6", "space_group": "P-31c", "property": "band gap", "method": {"name": "HSE06, without phonons or spin–orbit coupling", "program": "dft", "known_error": "We have no test on such magnets, and in our tests on four magnetic dioxides of actinides HSE06 missed the measured gap by 0.3 eV on average."}, "notes": ["Spin–orbit coupling, which is left out, splits a partly filled f shell, and may change this gap markedly.", "Coordinates of k are in the reciprocal axes of the conventional cell.", "The remaining notes are on the crystal's structure and ground state.", "The ground state's moments on uranium are the spins alone, without the orbital moments that spin–orbit coupling brings. The real moments on uranium, and their order, may be quite different, or they may vanish.", "r²SCAN+U can choose the wrong magnetic order, or give one to a crystal that really has none."], "caution": "The crystal's structure or ground state is in some doubt; see the notes after the results.", "values": {"band_gap_eV": 3.26, "gap_type": "direct", "valence_top_at": "M", "conduction_bottom_at": "M", "least_direct_gap_eV": 3.26, "band_gap_with_spin_orbit_eV": null, "sizes_of_the_largest_moments_within_atomic_spheres_μB": {"U": 2.79}}, "structure": {"cell": {"a": 7.546, "c": 14.012}, "sites": [["K", "2b", 0, 0, 0], ["Ca", "2c", "1/3", "2/3", 0.25], ["U", "2d", "2/3", "1/3", 0.25], ["Br", "12i", 0.003, 0.366, 0.1325]], "relaxed_in": "r²SCAN+U (U = 1 eV on uranium)", "starting_structure": "a calculated one from the Alexandria database"}, "ground_state": {"method": "r²SCAN+U", "program": "dft", "energy_above_hull_meV_per_atom": 18, "band_gap_eV": 2.53, "band_gap_with_spin_orbit_eV": 2.29, "magnetic_order": "ferromagnetic", "kind_of_order_is_decided_in_this_method": false}, "notes_on_the_results": {"notes": ["Both edges belong to the majority spin.", "The valence bands are as high at a point near k = (0.32, 0.32, 0.02), to within 0.01 eV.", "HSE06 with spin–orbit coupling isn't set up here for magnets. The change that the coupling makes in r²SCAN+U would leave a gap of 3.02 eV, but what it does to this partly filled shell there needn't hold in HSE06.", "The remaining notes are on the crystal's structure and ground state.", "The magnetic order is undecided, since the lowest states are too close to rank with confidence. The spins lie 7.5 Å or more apart and hardly couple, so they would be paramagnetic at all but the lowest temperatures."]}, "run_times": {"this_property": ["HSE06 single point with band energies (18 atoms, 12 k-points, bands at 3 k-points, spin-polarised): 7.8 min on 16 vCPUs (Intel Xeon).", "HSE06 single point with band energies (18 atoms, 12 k-points, bands at 3 k-points, spin-polarised): 6.2 min on 32 vCPUs (Intel Xeon).", "PBEsol+U single point, 4 runs (18 atoms, 4 k-points, spin-polarised): 16 s to 3.8 min each on 4 vCPUs, summing to 7.8 min.", "PBEsol+U search for the lowest filling of the orbitals (18 atoms, 4 k-points, spin-polarised, light settings): 5.0 min on 4 vCPUs (Intel Xeon).", "Together these used 6.3 vCPU-hours."]}}